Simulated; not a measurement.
{"material": "amorphous Hf₆₀La₂₁Si₁₀Zr₉ oxide", "family": "amorphous high-κ oxides", "design": {"base": "Hf", "second": "Zr", "second_percent": 9, "third": "Si", "third_percent": 10, "fourth": "La", "fourth_percent": 21, "nitrogen": 0}, "nominal_atomic_percent": {"Hf": 20.73, "La": 7.25, "O": 65.46, "Si": 3.45, "Zr": 3.11}, "method": "One cell of this glass, which learned potentials quenched from the melt and DFT then relaxed. One cell's values scatter about the glass's. Springs kept the hot anions from pairing. So fast a quench leaves more disorder than a real glass has, and the composition may really crystallise or unmix. VASP then calculated the cells in r²SCAN+rVV10 at one k-point, without spin. A cell counts as relaxed if no force is over 0.15 eV/Å. A learned potential proposes how the ions follow a strain or a field, and directions in which it slides are pinned. That can leave one cell's modulus a fifth too high. The moduli are Voigt's averages, an upper bound. Neighbours are counted within 1.32 times the cation's usual distance to its three nearest anions, and their means are over the cations. The mean bond length averages each kind of bond's median. The formation energy is from the elements' crystals and molecules, whose runs had their own cutoff and k-meshes, with no correction. The electrons' responses are plain r²SCAN's. The spectrum is of independent electrons on a finer mesh, with the empty bands raised by HSE06's shift. Tauc's line is fitted where α is 30,000 to 200,000 per cm, and no gap is given where it ends well below the cells' lowest transitions. The index is at 633 nm, from ε∞ in a finite field, with that spectrum's dispersion.", "check_against_measurements": {"summary": "Against measurements on dense films and bulk glasses of oxides and oxynitrides, this method's mean error, and its root-mean-square error in a change, were: density 1% low and 5% (45 cases); Young's modulus 18% low and 21% (29 cases); index 1% high and 3% (34 cases); dielectric constant κ 3% low and 37% (76 cases); Tauc gap 13% low and 23% (31 cases, and 1 with no value). Over amorphous materials of all sorts, they were 1% high and 2% for 50 bond lengths, and 1% high and 13% for 53 coordination numbers. No formation energy or thermal conductivity was compared.", "properties": {"density": {"bar": "met", "least_change_taken_as_resolved": "12%"}, "Young's modulus": {"bar": "missed, with an error in a change of 21% (23% among films), against a bar of 11% and 64% for predicting no change", "least_change_taken_as_resolved": "26%"}, "refractive index": {"bar": "missed, with an error in a change of 4.1% among films, against a bar of 3.5% and 19% for predicting no change", "least_change_taken_as_resolved": "7%"}, "dielectric constant κ": {"bar": "missed, with an error in a change of 37% (45% among films), against a bar of 15% and 90% for predicting no change", "least_change_taken_as_resolved": "57%"}, "Tauc gap": {"bar": "missed, with an error in a change of 23%, against a bar of 9% and 39% for predicting no change", "least_change_taken_as_resolved": "26%"}, "mean bond length": {"bar": "missed, with an error in a change of 2.7% among films, against a bar of 2% and 22% for predicting no change", "least_change_taken_as_resolved": "4%"}, "mean coordination number": {"bar": "missed, with an error in a change of 13% (15% among films), against a bar of 10% and 69% for predicting no change", "least_change_taken_as_resolved": "17%"}}}, "atoms_in_the_cell": {"Hf": 20, "La": 6, "O": 63, "Si": 4, "Zr": 3}, "density_g_per_cm3": 7.962, "youngs_modulus_gpa": 137.398, "mean_coordination": 6.394, "mean_bond_length_angstrom": 2.162, "formation_energy_ev_per_atom": -3.656, "static_dielectric_constant": 19.643, "refractive_index": 2.063, "tauc_gap_ev": 5.34, "bulk_modulus_gpa": 141.422, "shear_modulus_gpa": 51.342, "electronic_dielectric_constant": 4.139, "hse06_gap_between_levels_at_gamma_ev": 5.183, "failures": [], "structure_from_the_learned_potential": {"cubic_cell_side_angstrom": 10.69, "positions_angstrom": {"Hf": [[8.397, 7.689, 6.58], [2.619, 5.024, 2.567], [2.765, 10.1, 6.301], [8.026, 6.219, 0.206], [6.897, 4.897, 5.776], [0.984, 2.792, 5.314], [6.467, 3.609, 8.717], [3.375, 0.377, 1.614], [2.681, 9.453, 9.531], [10.52, 9.997, 4.853], [8.325, 1.972, 3.54], [5.171, 10.081, 4.13], [0.384, 10.495, 1.441], [4.896, 7.426, 6.872], [1.266, 6.437, 10.294], [5.631, 6.373, 3.218], [0.472, 1.393, 8.875], [9.8, 3.53, 0.533], [8.366, 0.716, 10.588], [3.42, 4.116, 8.016]], "La": [[8.282, 8.841, 2.675], [9.686, 5.399, 3.778], [4.422, 2.823, 4.818], [1.632, 6.746, 6.343], [9.963, 4.445, 7.808], [5.966, 3.136, 1.409]], "O": [[7.825, 3.791, 7.297], [3.65, 5.948, 7.21], [4.133, 0.608, 5.403], [9.844, 2.928, 4.432], [3.563, 0.116, 8.089], [8.09, 7.572, 9.152], [5.295, 5.125, 9.418], [6.508, 7.812, 0.363], [10.179, 8.154, 7.413], [6.289, 5.569, 1.303], [6.097, 8.371, 3.372], [5.34, 3.943, 6.883], [6.867, 3.15, 4.4], [1.553, 8.811, 5.101], [1.306, 6.459, 1.637], [4.298, 8.796, 5.53], [0.636, 8.345, 9.675], [3.948, 6.824, 2.002], [2.188, 6.362, 4.007], [6.733, 6.554, 7.028], [7.537, 1.306, 1.726], [7.432, 5.751, 3.929], [1.105, 3.697, 1.158], [4.904, 1.051, 2.808], [3.049, 4.887, 0.232], [7.806, 4.294, 10.275], [1.526, 5.422, 8.563], [2.905, 8.43, 7.614], [4.614, 2.596, 8.867], [3.059, 7.462, 10.104], [1.527, 0.359, 10.318], [8.92, 6.75, 1.825], [4.552, 4.431, 2.921], [6.606, 0.879, 7.271], [6.726, 1.926, 9.958], [8.73, 3.662, 2.178], [5.168, 6.057, 5.118], [10.065, 5.454, 10.323], [9.081, 10.645, 6.215], [1.26, 0.684, 5.395], [6.935, 9.12, 6.478], [9.13, 9.783, 0.815], [1.083, 10.211, 7.888], [5.388, 8.083, 8.831], [6.967, 10.067, 9.633], [9.222, 8.253, 4.826], [3.586, 9.542, 3.041], [0.523, 4.756, 5.787], [9.52, 2.502, 9.429], [10.082, 1.516, 0.822], [7.056, 0.336, 4.628], [2.749, 3.151, 6.495], [9.67, 10.494, 9.051], [4.281, 10.387, 10.515], [0.264, 2.416, 7.218], [0.253, 8.972, 2.895], [8.882, 5.806, 6.038], [1.918, 2.922, 9.41], [1.668, 0.882, 2.443], [9.585, 0.305, 3.391], [2.186, 3.516, 3.82], [3.53, 2.401, 0.89], [2.112, 9.263, 1.076]], "Si": [[2.411, 3.335, 0.212], [7.457, 10.672, 6.217], [6.787, 8.471, 9.567], [10.583, 9.244, 8.528]], "Zr": [[5.308, 0.675, 8.894], [4.725, 6.555, 0.034], [2.11, 8.124, 2.881]]}}, "structure_relaxed_by_dft": {"cubic_cell_side_angstrom": 10.653, "positions_angstrom": {"Hf": [[8.361, 7.671, 6.572], [2.591, 4.979, 2.575], [2.75, 10.074, 6.261], [8.0, 6.196, 0.197], [6.887, 4.895, 5.756], [0.987, 2.761, 5.345], [6.442, 3.574, 8.685], [3.355, 0.359, 1.583], [2.701, 9.386, 9.478], [10.487, 9.955, 4.801], [8.313, 1.985, 3.553], [5.157, 10.064, 4.099], [0.392, 10.429, 1.395], [4.859, 7.409, 6.836], [1.256, 6.398, 10.278], [5.613, 6.358, 3.213], [0.435, 1.368, 8.924], [9.741, 3.51, 0.504], [8.325, 0.735, 10.487], [3.396, 4.12, 8.021]], "La": [[8.255, 8.788, 2.656], [9.713, 5.39, 3.781], [4.412, 2.837, 4.833], [1.605, 6.715, 6.338], [9.928, 4.409, 7.795], [5.919, 3.113, 1.423]], "O": [[7.792, 3.805, 7.271], [3.626, 5.925, 7.174], [4.115, 0.621, 5.369], [9.797, 2.917, 4.488], [3.568, 0.093, 8.038], [8.075, 7.554, 9.075], [5.279, 5.1, 9.402], [6.518, 7.796, 0.357], [10.175, 8.103, 7.37], [6.262, 5.577, 1.309], [6.066, 8.354, 3.341], [5.323, 3.943, 6.878], [6.825, 3.172, 4.362], [1.547, 8.772, 5.07], [1.28, 6.422, 1.645], [4.274, 8.772, 5.488], [0.628, 8.3, 9.662], [3.905, 6.809, 2.021], [2.102, 6.306, 4.007], [6.694, 6.552, 7.004], [7.616, 1.415, 1.673], [7.427, 5.777, 3.918], [1.084, 3.711, 1.196], [4.928, 1.04, 2.752], [3.031, 4.865, 0.228], [7.763, 4.258, 10.283], [1.523, 5.387, 8.54], [2.904, 8.388, 7.571], [4.566, 2.586, 8.84], [3.045, 7.405, 10.054], [1.603, 0.332, 10.286], [8.921, 6.722, 1.792], [4.528, 4.425, 2.92], [6.605, 0.934, 7.256], [6.646, 1.91, 9.949], [8.811, 3.665, 2.214], [5.14, 6.03, 5.1], [10.017, 5.421, 10.258], [9.064, 10.614, 6.186], [1.252, 0.672, 5.379], [6.896, 9.118, 6.468], [9.084, 9.791, 0.814], [1.098, 10.171, 7.888], [5.35, 8.056, 8.812], [6.947, 10.042, 9.566], [9.189, 8.23, 4.807], [3.564, 9.521, 3.031], [0.522, 4.728, 5.785], [9.349, 2.468, 9.345], [10.188, 1.496, 0.603], [7.035, 0.364, 4.611], [2.731, 3.141, 6.504], [9.618, 10.419, 9.01], [4.293, 10.317, 10.475], [0.276, 2.379, 7.248], [0.244, 8.937, 2.877], [8.861, 5.8, 6.036], [1.848, 2.914, 9.416], [1.649, 0.857, 2.425], [9.548, 0.317, 3.348], [2.172, 3.486, 3.834], [3.504, 2.394, 0.907], [2.111, 9.193, 1.063]], "Si": [[2.374, 3.322, 0.238], [7.438, 0.013, 6.203], [6.767, 8.446, 9.516], [10.557, 9.192, 8.495]], "Zr": [[5.274, 0.669, 8.863], [4.71, 6.532, 0.044], [2.113, 8.081, 2.881]]}}, "run_times": ["melt and quench on the learned potential PET-MAD-S 1.6 (with VASP's single points, to correct its pressure), 6 runs (96 to 101 atoms): 5,846 to 8,310 s each on 4 vCPUs (AMD EPYC).", "r²SCAN+rVV10 relaxation in VASP, 6 runs (96 to 101 atoms): 812 to 3,730 s each on 16 vCPUs (AMD EPYC).", "r²SCAN response to a field in VASP, 4 runs (96 to 101 atoms): 1,242 to 3,422 s each on 16 vCPUs (AMD EPYC, Intel Xeon).", "r²SCAN+rVV10 force constants in VASP, 4 runs (96 to 101 atoms): 500 to 1,126 s each on 16 vCPUs (AMD EPYC).", "r²SCAN+rVV10 elastic constants in VASP, 5 runs (96 to 101 atoms): 1,010 to 1,943 s each on 16 vCPUs (AMD EPYC, Intel Xeon).", "HSE06 levels in VASP, 4 runs (96 to 101 atoms): 206 to 442 s each on 16 vCPUs (AMD EPYC).", "r²SCAN optical spectrum in VASP, 4 runs (96 to 101 atoms): 797 to 1,263 s each on 16 vCPUs (AMD EPYC, Intel Xeon).", "r²SCAN+rVV10 elastic constants in VASP, with no result: 1,306 s on 16 vCPUs (AMD EPYC)."]}